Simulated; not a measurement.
{"formula": "CaScBi", "space_group": "P4/nmm", "property": "magnetic moments under pressure", "method": {"name": "r²SCAN+rVV10, from cells of slightly less and more volume with the shape and atoms relaxed, at 0 K", "program": "dft", "known_error": "In our tests of r²SCAN on three strongly magnetic metals, the net moment's fall with pressure was within 12% of the measured one in two of them, but three times too small in YFe₂, and in 29 crystals whose d ln m/d ln V was 1 or more, another meta-GGA found no magnetic order in half, and typically differed by a factor of two in the rest."}, "notes": ["The values leave out spin–orbit coupling.", "The remaining notes are on the crystal's structure and ground state.", "r²SCAN+rVV10 can give a metal moments that are too large, or that the real one lacks, and can choose the wrong order."], "caution": "The crystal's structure or ground state is in some doubt; see the notes after the results.", "structure": {"origin_choice": 2, "cell": {"a": 4.511, "c": 8.365}, "sites": [["Ca", "2c", 0.25, 0.25, 0.3446], ["Sc", "2a", 0.75, 0.25, 0], ["Bi", "2c", 0.25, 0.25, 0.7404]], "relaxed_in": "r²SCAN+rVV10", "starting_structure": "a calculated one from the Alexandria database"}, "values": {"log_moment_slope_with_log_volume": 1.16, "hydrostatic_bulk_modulus_GPa": 47.2}, "ground_state": {"method": "r²SCAN+rVV10", "program": "dft", "energy_above_hull_meV_per_atom": 38, "magnetic_order": "antiferromagnetic"}, "notes_on_the_results": {"notes": ["With 2% less and more volume (steps of 0.02 in ln V), and the shape and atoms relaxed, in the same magnetic order, the pressure changes by +0.99 and −0.90 GPa, which is a bulk modulus of 47.2 GPa. Each 1% of volume changes a by 0.34% and c by 0.32%.", "The integral of the spin density's size, which is 0.40 μB per atom, changes by −2.05% when squeezed and by +2.58% when stretched, so d ln m/d ln V is 1.16.", "The remaining notes are on the crystal's structure and ground state.", "The crystal lies 38 meV per atom above another structure of this formula, one from Alexandria in space group I4/mmm.", "In its magnetic order, a distortion shifts atoms by up to 0.03 Å, which is averaged out in the structure that is given."]}, "run_times": {"this_property": ["r²SCAN+rVV10 relaxation in a fixed cell, 5 runs (24 atoms, 128 k-points, spin-polarised): from 1.7 min (3 steps) to 3.5 min (4 steps) on 16 vCPUs (Intel Xeon), summing to 13 min."]}}